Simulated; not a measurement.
{"formula": "V5Ge3", "space_group": "P6_3/mcm", "property": "magnetic moments under pressure", "method": {"name": "r²SCAN, from cells of slightly less and more volume with the shape and atoms relaxed, at 0 K", "program": "dft", "known_error": "In our tests of r²SCAN on three strongly magnetic metals, the net moment's fall with pressure was within 12% of the measured one in two of them, but three times too small in YFe₂, and in 29 crystals whose d ln m/d ln V was 1 or more, another meta-GGA found no magnetic order in half, and typically differed by a factor of two in the rest."}, "notes": ["r²SCAN can give V, Cr or Mn moments that are too large, or that the real metal lacks, and may then make it far too soft. In one test, on ten metals in which a third or more of the atoms were of those elements and had at least 1 μB, three bulk moduli were 24 to 43% below the measured ones, and the rest within 18%.", "The remaining notes are on the crystal's structure and ground state.", "A real form can lie above another if it is made at high pressure or temperature. DFT can also misrank two forms, as r²SCAN puts rutile above anatase, and hcp Co above bcc.", "r²SCAN can give a metal moments that are too large, or that the real one lacks, and can choose the wrong order."], "caution": "The crystal's structure or ground state is in some doubt; see the notes after the results.", "structure": {"cell": {"a": 7.296, "c": 4.972}, "sites": [["V", "4d", "1/3", "2/3", 0], ["V", "6g", 0.2503, 0, 0.25], ["Ge", "6g", 0.6103, 0, 0.25]], "relaxed_in": "r²SCAN", "starting_structure": "a calculated one from the Materials Project"}, "values": {"log_moment_slope_with_log_volume": 3.88, "hydrostatic_bulk_modulus_GPa": 122}, "ground_state": {"method": "r²SCAN", "program": "dft", "energy_above_hull_meV_per_atom": 39, "magnetic_order": "ferrimagnetic"}, "notes_on_the_results": {"notes": ["With 2% less and more volume (steps of 0.02 in ln V), and the shape and atoms relaxed, in the same magnetic order, the pressure changes by +2.56 and −2.30 GPa, which is a bulk modulus of 122 GPa. Each 1% of volume changes a by 0.30% and c by 0.40%.", "The integral of the spin density's size, which is 0.93 μB per atom, changes by −8.02% when squeezed and by +7.51% when stretched, so d ln m/d ln V is 3.88. The net moment changes by −0.091 and +0.114 μB per formula unit.", "The remaining notes are on the crystal's structure and ground state.", "The crystal lies 39 meV per atom above another structure of this formula, one from the Materials Project in space group I4/mcm.", "A non-collinear magnetic order, of which none was calculated, is likely to be lower.", "In its magnetic order, a distortion strains the crystal by up to 0.6% and shifts atoms by up to 0.03 Å, which is averaged out in the structure that is given."]}, "run_times": {"this_property": ["r²SCAN relaxation in a fixed cell, 7 runs (16 atoms, 384 k-points, spin-polarised): from 1.8 min (2 steps) to 10 min (5 steps) on 16 vCPUs, summing to 32 min."]}}